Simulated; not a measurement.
{"formula": "HgCdTe2", "space_group": "Cm", "property": "Seebeck coefficient against doping and temperature", "of": {"carriers": "holes"}, "method": {"name": "Boltzmann equation at a constant relaxation time, on HSE06's bands with spin–orbit coupling, as our own script fitted them to its levels and r²SCAN's", "program": "The DFT code and BoltzTraP2 26.3.1", "known_error": "In our tests on five undoped semimetals at 300 K, it had the wrong sign in two, and missed the measured coefficients by 8 to 79 μV/K, while it gave another, Fe₂VAl, a false gap of about 1 eV. In later tests with the DFT code on ScAs and WSi₂, whose bands overlap by over 1 eV, it had the right signs, and missed their small coefficients by up to 7 μV/K. In our tests on 16 doped crystals with gaps under 1 eV in r²SCAN, it missed 66 measured coefficients by 20 μV/K in the median, and nine in ten by under 70."}, "notes": ["BoltzTraP2 interpolated the bands from 147 k-points that symmetry leaves distinct, and misses further points near the edges by about 2 meV.", "Each mass is that of one parabolic band with as many holes and the same conductivity or Seebeck coefficient. Those are of the holes alone, and count the undoped crystal's own among them.", "The values without an axis are for grains of all orientations side by side. In so low a symmetry the axes are the conductivity's principal ones, which are found anew at each doping and temperature.", "While one sign of carrier conducts, the coefficient depends on how the relaxation time changes with energy, and not on its length. The second set of values has scattering in proportion to the density of states, which in doped crystals missed measurements by more, nearly always falling short, and sometimes had the wrong sign.", "The highest power factor is sought among the dopings of 10¹⁷ to 10²¹ per cm³ that give the coefficient the carriers' own sign, and leave the Fermi level within 0.5 eV of the gap.", "Doping only moves the Fermi level in the static crystal's bands, which is crude at 10²¹ per cm³. Phonon drag and polarons are left out, and whether the crystal can be so doped or so heated isn't calculated.", "The remaining notes are on the crystal's structure and ground state.", "The ground state's two gaps alone don't show whether spin–orbit coupling has inverted the bands.", "With spin–orbit coupling a gap in r²SCAN+rVV10 is usually too narrow, unless the bands are inverted, so it needn't be nearer the real one than the gap without."], "caution": "Some of these results are doubtful; see the notes after them.", "structure": {"cell": {"a": 17.09, "b": 4.605, "c": 7.965, "beta": 117.7}, "sites": [["Hg", "2a", 0, 0, 0], ["Hg", "2a", 0.25, 0, 0.5845], ["Cd", "2a", 0.4999, 0, 0.4989], ["Cd", "2a", 0.7499, 0, 0.0842], ["Te", "2a", 0.1871, 0, 0.1875], ["Te", "2a", 0.437, 0, 0.77], ["Te", "2a", 0.6866, 0, 0.688], ["Te", "2a", 0.9367, 0, 0.271]], "relaxed_in": "r²SCAN+rVV10", "starting_structure": "a calculated one from the Alexandria database"}, "values": {"net_doping_per_cm3": [1e+18, 1e+19, 1e+20, 1e+21], "seebeck_coefficient_microvolt_per_K": {"300 K": [421, 242, 100, 27], "600 K": [487, 346, 169, 52], "900 K": [-55, 374, 218, 74]}, "seebeck_coefficient_with_scattering_by_density_of_states_microvolt_per_K": {"300 K": [304, 138, 64, 13], "600 K": [-230, 240, 115, 25], "900 K": [-286, -147, 146, 36]}, "seebeck_coefficient_by_axis_microvolt_per_K": {"best conducting": {"300 K": [408, 230, 97, 26], "600 K": [484, 339, 166, 51], "900 K": [-80, 372, 215, 77]}, "second": {"300 K": [410, 232, 96, 27], "600 K": [484, 339, 165, 52], "900 K": [-42, 371, 215, 74]}, "third": {"300 K": [462, 274, 108, 28], "600 K": [494, 364, 177, 52], "900 K": [-44, 379, 222, 72]}}, "conductivity_over_relaxation_time_1e18_per_ohm_m_s": {"300 K": [0.052, 0.49, 4.4, 38], "600 K": [0.047, 0.44, 4.3, 38], "900 K": [0.17, 0.44, 4.1, 37]}, "conductivity_over_relaxation_time_by_axis_1e18_per_ohm_m_s": {"best conducting": {"300 K": [0.062, 0.55, 4.5, 39], "600 K": [0.051, 0.48, 4.4, 38], "900 K": [0.17, 0.46, 4.3, 37]}, "second": {"300 K": [0.059, 0.54, 4.5, 38], "600 K": [0.05, 0.47, 4.3, 38], "900 K": [0.17, 0.45, 4.2, 37]}, "third": {"300 K": [0.036, 0.36, 4.1, 37], "600 K": [0.042, 0.39, 4.0, 36], "900 K": [0.16, 0.41, 4.0, 35]}}, "undoped_seebeck_coefficient_microvolt_per_K": {"300 K": -637, "600 K": -320, "900 K": -214}, "undoped_seebeck_coefficient_with_scattering_by_density_of_states_microvolt_per_K": {"300 K": -746, "600 K": -360, "900 K": -235}, "undoped_seebeck_coefficient_by_axis_microvolt_per_K": {"best conducting": {"300 K": -687, "600 K": -338, "900 K": -226}, "second": {"300 K": -606, "600 K": -310, "900 K": -208}, "third": {"300 K": -614, "600 K": -311, "900 K": -208}}, "undoped_conductivity_over_relaxation_time_1e18_per_ohm_m_s": {"300 K": 0.00014, "600 K": 0.033, "900 K": 0.25}, "undoped_conductivity_over_relaxation_time_by_axis_1e18_per_ohm_m_s": {"best conducting": {"300 K": 0.00015, "600 K": 0.035, "900 K": 0.26}, "second": {"300 K": 0.00014, "600 K": 0.033, "900 K": 0.24}, "third": {"300 K": 0.00014, "600 K": 0.032, "900 K": 0.23}}, "undoped_carriers_of_each_sign_per_cm3": {"300 K": 250000000000000.0, "600 K": 7e+16, "900 K": 6.2e+17}, "fermi_level_below_the_valence_band_top_eV": {"300 K": [-0.05, 0.01, 0.11, 0.44], "600 K": [-0.18, -0.06, 0.09, 0.43], "900 K": [-0.31, -0.15, 0.05, 0.42]}, "conductivity_mass_in_electron_masses": {"300 K": [0.54, 0.58, 0.65, 0.74], "600 K": [0.63, 0.63, 0.66, 0.75], "900 K": [0.66, 0.67, 0.68, 0.77]}, "seebeck_mass_in_electron_masses": {"300 K": [0.57, 0.63, 0.78, 0.89], "600 K": [0.73, 0.74, 0.78, 0.87], "900 K": [0.78, 0.78, 0.8, 0.85]}, "highest_power_factor_over_relaxation_time_1e10_W_per_m_K2_s": {"300 K": 4.4, "600 K": 13, "900 K": 24}, "doping_at_that_power_factor_per_cm3": {"300 K": 8e+19, "600 K": 2e+20, "900 K": 4e+20}, "seebeck_coefficient_at_that_power_factor_microvolt_per_K": {"300 K": 115, "600 K": 126, "900 K": 127}, "gap_of_these_bands_eV": 0.45}, "ground_state": {"method": "r²SCAN+rVV10", "program": "dft", "energy_above_hull_meV_per_atom": 9, "magnetic_order": "none"}, "notes_on_the_results": {"notes": ["The bands are r²SCAN's, corrected by a fit to HSE06's own levels at 37 k-points. Near the edges the fit misses a point that is left out of it by about 3 meV, on average.", "The bands have a gap of 0.45 eV, against a gap of 0.11 eV in r²SCAN with spin–orbit coupling. HSE06 was made self-consistent on a thin k-mesh, which can widen a narrow gap by about 0.05 eV.", "Within 0.3 eV of their top, the valence bands have maxima at Γ (one valley) and at Γ (one valley, 0.05 eV lower).", "The undoped crystal's own electrons and holes change the coefficient by 10 μV/K or more up to 10¹⁸ per cm³ at 600 K and up to 10¹⁹ at 900 K, and the second set's often at heavier doping and lower temperature too. Those values, of which some even have their sign reversed, hang on the gap, and on giving electrons and holes the same relaxation time.", "The undoped values hang on the gap, and the coefficient above all on the assumption that electrons and holes have the same relaxation time. At 300 and 600 K they hold only for a perfect crystal, since a real one's defects can outnumber so few carriers.", "The remaining notes are on the crystal's structure and ground state.", "Another structure of this formula, one from the Materials Project in space group R3m, lies 5 meV per atom below the crystal.", "In r²SCAN+rVV10, a gap as narrow as this crystal's is often half the real one, or less."]}, "run_times": {"this_property": ["r²SCAN single point, 2 runs (8 atoms): 11 s (45 k-points) and 24 s (135 k-points) on 4 vCPUs (AMD EPYC).", "r²SCAN single point with band energies (8 atoms, 80 k-points, bands at 141 k-points): 17 s on 16 vCPUs (AMD EPYC).", "r²SCAN single point with band energies (8 atoms, 80 k-points, bands at 5 k-points): 17 s on 4 vCPUs (AMD EPYC).", "r²SCAN+SOC single point with band energies, 7 runs (8 atoms, 64 k-points): from 15 s (bands at 5 k-points) to 46 s (bands at 80 k-points) on 16 vCPUs (AMD EPYC), summing to 2.8 min.", "Gaussian-process model of a hybrid's correction to the bands, 3 runs: 1 to 2 s each on 4 vCPUs (Intel Xeon), summing to 4 s.", "HSE06+SOC single point with band energies, 2 runs (8 atoms, 16 k-points, light settings): 2.6 min (bands at 12 k-points) and 3.5 min (bands at 18 k-points) on 16 vCPUs (AMD EPYC).", "BoltzTraP2, band interpolation and Boltzmann transport (8 atoms, 12 bands, 147 irreducible k-points): 8 s on 4 vCPUs (Intel Xeon).", "BoltzTraP2, band interpolation and search for valleys (8 atoms, 12 bands, 147 irreducible k-points): 7 s on 4 vCPUs (Intel Xeon).", "Together these used 2.5 vCPU-hours."]}}